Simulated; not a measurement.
{"formula": "Sc2Zr", "space_group": "C2/m", "property": "relaxed structure and formation energy", "method": {"name": "r²SCAN", "program": "dft", "known_error": "On alloys and other crystals with few anions or none in our tests, it missed measured formation enthalpies by 0.05 eV per atom and volumes by 1.5% on average. Its competing phases and elements may have used any of our builds. Put on one zero, their energies agreed within 0.13 meV per atom in nine of ten, but about one magnetic run in fifty ended in another state."}, "notes": ["A learned potential took the relaxation's first steps, and DFT finished it. No distortion of lower symmetry was looked for, except any that an order of spins or orbitals brings, so the crystal may be unstable against one.", "The hull is built from a list of measured and predicted phases of these elements, in the same method. Most of those were relaxed by a learned potential and then loosely by DFT, which in a few left the potential's cell as it was.", "In our tests the cohesive energies of 22 transition metals missed by 0.4 eV per atom on average, and a compound carries its elements' errors in proportion.", "The states at the Fermi level are averaged over about 0.1 eV.", "A label such as Sc1 counts that element's sites, in the structure's order.", "The formation energy is relative to hcp Sc (ferromagnetic in r²SCAN, unlike the real metal; the moments lower that metal by about 40 meV per Sc atom) and ω-Zr (lower in r²SCAN than its usual form)."], "caution": "Some of these results are doubtful; see the notes after them.", "values": {"formation_energy_eV_per_atom": 0.01, "energy_above_hull_meV_per_atom": 17, "cohesive_energy_eV_per_atom": 4.57, "band_gap_eV": 0.0, "states_at_fermi_level_per_eV_per_atom": 0.96, "unenhanced_sommerfeld_coefficient_mJ_per_K2_per_mol_of_atoms": 2.26, "density_g_per_cm3": 4.13, "volume_Å3_per_atom": 24.28, "magnetic_order": "ferromagnetic", "kind_of_order_is_decided_in_this_method": false, "net_moment_μB_per_formula_unit": 0.75, "dimensions_of_bonding": 3, "is_polar": false, "nearest_neighbours_Å": {"Zr–Zr": 3.1, "Sc–Sc": 3.14, "Sc–Zr": 3.17}, "neighbours": {"Sc1": "5 Zr (1 at 3.17, 2 at 3.24 and 2 at 3.28 Å) and 7 Sc (3 at 3.22, 2 at 3.28 and 2 at 3.32 Å) [anticuboctahedron]", "Sc2": "9 Sc at 3.14 to 3.32 Å and 3 Zr (1 at 3.22 and 2 at 3.34 Å) [anticuboctahedron]", "Zr": "4 Zr (2 at 3.10 and 2 at 3.28 Å) and 8 Sc at 3.17 to 3.34 Å [anticuboctahedron]"}, "lowest_mixture_of_other_formulas": [{"formula": "Sc", "share_of_atoms": 0.625}, {"formula": "ScZr8", "space_group": "P6/mmm", "share_of_atoms": 0.375, "formation_energy_eV_per_atom": -0.02, "structure_is_by_analogy": true}], "energy_above_that_mixture_meV_per_atom": 17}, "structure": {"cell": {"a": 11.871, "b": 3.283, "c": 7.671, "beta": 102.93}, "sites": [["Sc", "4i", 0.0319, 0, 0.3069], ["Sc", "4i", 0.3582, 0, 0.9758], ["Zr", "4i", 0.3049, 0, 0.3688]], "relaxed_in": "r²SCAN", "before_relaxation": {"source": "a calculated one from the Alexandria database", "space_group": "C2/m", "cell": {"a": 11.81, "b": 3.268, "c": 7.626, "beta": 102.82}, "sites": [["Sc", "4i", 0.0298, 0, 0.308], ["Sc", "4i", 0.3578, 0, 0.9729], ["Zr", "4i", 0.3069, 0, 0.3659]]}}, "notes_on_the_results": {"notes": ["Another structure of this formula, one from the Materials Project in space group C2/m too but with its atoms arranged differently, lies 12 meV per atom below the crystal. That structure has a formation energy of −0.002 eV per atom and 24.2 Å³ per atom, and is listed with 6 atoms in its primitive cell. On its own mesh of k-points, that structure's gap is zero in r²SCAN.", "The magnetic order is undecided, since the lowest states are too close to rank with confidence. DFT often gives a metal weak moments that the real one lacks, so this one's may not be real."]}, "run_times": {"relaxation_and_ground_state": ["The learned potential PET-MAD, first guess at the structure, which DFT may not use (6 atoms): 12 s on 4 vCPUs (AMD EPYC).", "r²SCAN single point, 7 runs (6 atoms): from 12 s (240 k-points, light settings) to 43 s (240 k-points, spin-polarised, light settings) on 4 vCPUs (Intel Xeon), summing to 3.4 min.", "r²SCAN single point, 8 runs (spin-polarised): from 16 s (12 atoms, 144 k-points, light settings) to 74 s (12 atoms, 375 k-points) on 16 vCPUs (Intel Xeon), summing to 3.8 min.", "r²SCAN relaxation, 2 runs (spin-polarised, 5 steps): 18 s (6 atoms, 288 k-points) and 31 s (12 atoms, 375 k-points) on 16 vCPUs.", "r²SCAN single point, 4 runs (12 atoms, spin-polarised, light settings): from 79 s to 2.3 min (both of those: 144 k-points) on 16 vCPUs, summing to 6.7 min.", "r²SCAN single point with band energies (6 atoms, 750 k-points, bands at 447 k-points, spin-polarised): 21 s on 16 vCPUs (AMD EPYC).", "Together these used 3.3 vCPU-hours."]}}